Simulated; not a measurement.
{"material": "amorphous SiO₂/largely crystalline HfO₂ with an oxide layer of 75% C and 25% Dy", "family": "dipole layers between amorphous silica and largely crystalline hafnia", "design": {"dopant": "Dy", "codopant": "C", "share": 75}, "added_cations_1e14_per_cm2": {"C": 5.44, "Dy": 1.81}, "method": "Learned potentials made this structure. NEP89 quenched the two films, and PET-MAD relaxed them, and then, with every mass set to 25 u, melted the middle of the stack at 5000 K, held it at 3200 K for 4.5 ps, cooled it to 1400 K in 9 ps and then to 100 K, and relaxed it. r²SCAN in our DFT code at 500 eV (PAW, Γ point, dipole correction) then relaxed it for up to 12 steps, towards 0.12 eV/Å. Atoms tagged 0 stayed where the potentials put them, and those tagged 2 moved as one body. The undoped stacks' and crystalline oxides' values were calculated beforehand in our DFT code, with the same PAW files. A threshold shift is the vacuum step of a blank, which is the same stack with a layer of HfO₂, less this stack's. The learned potential is poor for open 4f shells, so it melted Y in place of Dy, and only the DFT relaxation tells the two apart. There Dy is trivalent, with its 4f electrons held in the core, so their levels are left out of the gap. In trials with C alone, no chain of bonds joined the silica to the hafnia in 12 of 16 cells. The shift of such a cell is that of two separate faces with the oxide between them, and not of a bonded gate stack. About half of the carbon was free CO₂.", "check_against_measurements": "This method missed its check: for six elements, differences between mean shifts were 0.32 V off, where 0.25 was allowed and predicting no change gives 0.44. That supports a large change's direction, and not its size. The other quantities are unchecked. No measured shift was compared for C. Measured with Dy alone, in other stacks: about −0.25 V from a 1 nm cap, of which an unknown share reached the interface (Van Elshocht et al., Journal of Vacuum Science and Technology B 27, 209, 2009).", "limits": "There is no silicon channel, gate metal or fixed charge, and the layer was put at the interface by hand. The potentials have no explicit long-range electrostatics. PET-MAD's energies favour large dipoles more than r²SCAN's do, so it probably exaggerates differences between layers. The slab's free faces can set its gap. The melt's height is fixed by an assumed volume for each oxide, which the added thickness mostly repeats.", "note": "This is one small glass. Its step scatters from glass to glass by 0.6 to 1.2 V, depending on the layer, so only the mean of many is a prediction. A state's shares are as our DFT code divides it among the atoms, and another division would give other shares.", "caution": "Some of these results are doubtful; see the notes after them.", "zero_of_the_shifts": "The blank only adds HfO₂ to HfO₂, which should shift nothing, yet its vacuum step lies 0.26 ± 0.05 V from that of the stack with no layer, for an unknown cause. So the zero of these shifts is unsure by about that much, and those from the blank were mostly more negative than the measured ones.", "r2SCAN": {"vacuum_step_hafnia_less_silica_eV": -3.475, "slab_gap_eV": 1.069, "highest_filled_state_shares": {"Si": 0.08, "O": 0.92, "Hf": 0.0, "C": 0.0, "Dy": 0.0}, "lowest_empty_state_shares": {"Si": 0.0, "O": 0.39, "Hf": 0.6, "C": 0.0, "Dy": 0.01}, "threshold_shift_V": 1.995, "largest_force_left_eV_per_angstrom": 1.835, "dopants": {"C": {"effective_coordination_number": 2.15, "oxygen_bond_angstrom": 1.184, "share_of_its_oxygens_on_Si": 0.0, "share_of_its_oxygens_on_Hf": 0.38}, "Dy": {"effective_coordination_number": 3.99, "oxygen_bond_angstrom": 2.191, "share_of_its_oxygens_on_Si": 0.33, "share_of_its_oxygens_on_Hf": 0.67}}, "Si_O_Si_bridges": 40, "oxygens_on_one_Si": 15, "O_O_bonds": 0}, "structure_from_the_learned_potentials": {"cell_angstrom": [10.5, 10.5, 30.0], "elements": "Si O Si O O O O O O Si O O Si O O O Si O O O Si O O O Si O O O O O Si O Si Si Si Si Si Si O O O O O Si Si O O O Si O O Si O Si Si O O Si O Si O O O O Si O O O O O Si O O Hf O O O O O O O O Hf Hf O Hf O O Hf O O O O O O O O O Hf Hf Hf Hf Hf Hf Hf O Hf O O O O O Hf Hf Hf Hf O O O Hf O O O Hf O O O Hf O O O O O Hf Hf O O O O Hf O Hf O O C O O Dy O O C O O O O O C C O O O C Dy C O O O", "tags": "00101001100001000111111100000101000011100011011011010110011001000110111021122122111211212121211222121211122111121121221122221122221212211212122111111111111111111111111", "positions_angstrom": [[4.132, 8.754, 5.872], [2.688, 8.373, 5.17], [3.438, 2.896, 11.36], [7.721, 10.191, 6.233], [4.183, 4.093, 16.309], [3.812, 10.216, 6.48], [1.936, 1.716, 5.99], [4.906, 2.862, 10.609], [3.608, 9.789, 11.674], [5.612, 3.394, 6.584], [0.353, 2.418, 8.08], [10.269, 0.332, 6.586], [8.254, 7.881, 8.407], [9.466, 2.644, 10.226], [8.756, 3.938, 7.842], [3.432, 5.638, 8.29], [9.342, 2.672, 8.673], [2.333, 3.779, 7.584], [3.41, 8.109, 9.596], [8.281, 1.333, 13.509], [6.589, 8.088, 12.382], [4.709, 5.354, 10.27], [9.008, 8.598, 18.159], [2.03, 6.026, 10.224], [0.407, 1.832, 6.542], [3.043, 1.366, 8.26], [9.001, 9.326, 8.39], [4.945, 4.82, 6.16], [0.233, 7.231, 5.491], [2.232, 2.768, 10.267], [9.237, 6.753, 5.93], [5.682, 8.081, 13.702], [8.638, 3.799, 6.215], [2.546, 6.866, 8.915], [3.883, 5.871, 6.735], [1.753, 7.31, 6.017], [4.078, 8.364, 11.059], [7.181, 0.134, 13.416], [5.839, 0.659, 12.594], [9.83, 2.774, 5.714], [2.514, 5.866, 5.84], [5.71, 3.415, 8.188], [3.169, 4.351, 12.068], [3.782, 0.891, 17.607], [7.04, 8.724, 6.014], [6.778, 10.277, 14.946], [9.256, 5.25, 11.351], [8.46, 1.379, 8.196], [5.583, 4.073, 9.737], [3.435, 1.752, 12.475], [4.424, 7.41, 6.76], [9.348, 10.167, 18.038], [5.634, 8.903, 5.21], [7.935, 5.939, 10.868], [3.351, 5.684, 11.161], [9.16, 6.843, 7.553], [8.917, 5.226, 5.502], [2.186, 2.702, 8.661], [7.991, 7.154, 9.796], [3.354, 1.25, 6.691], [6.888, 8.104, 7.535], [0.181, 9.431, 14.267], [7.098, 3.296, 5.918], [4.581, 2.198, 6.18], [8.854, 0.055, 7.346], [6.671, 7.956, 16.904], [7.692, 9.303, 12.592], [1.863, 7.658, 7.637], [3.635, 7.057, 11.968], [7.193, 6.606, 12.149], [4.227, 0.357, 12.751], [8.114, 7.74, 5.267], [9.129, 1.536, 24.776], [8.715, 3.352, 20.57], [4.916, 2.084, 18.196], [6.32, 1.534, 24.826], [9.13, 5.038, 24.773], [5.763, 9.939, 19.939], [1.39, 3.285, 23.014], [3.886, 8.535, 24.777], [2.352, 4.687, 15.031], [7.72, 5.12, 21.138], [9.394, 6.743, 20.767], [10.424, 10.283, 24.403], [5.013, 1.685, 20.869], [0.729, 1.965, 17.661], [3.88, 1.541, 24.772], [10.317, 8.434, 20.889], [7.758, 1.536, 23.303], [10.292, 4.878, 20.917], [3.922, 6.784, 22.817], [5.448, 7.428, 19.22], [9.136, 8.537, 24.776], [6.357, 5.756, 17.126], [9.489, 6.326, 16.296], [3.878, 5.039, 24.778], [6.319, 5.034, 24.827], [3.915, 3.292, 22.817], [5.165, 9.173, 15.286], [5.174, 6.785, 24.403], [6.966, 8.629, 18.904], [2.509, 5.036, 23.301], [6.044, 3.804, 17.625], [0.597, 10.26, 20.955], [3.855, 3.235, 20.313], [6.64, 3.286, 23.013], [10.427, 6.785, 24.398], [10.439, 1.679, 21.269], [9.736, 0.619, 16.775], [7.747, 1.667, 21.15], [2.478, 1.476, 21.224], [9.166, 3.284, 22.819], [1.045, 3.27, 20.706], [3.895, 10.383, 20.69], [7.757, 5.036, 23.302], [6.549, 1.316, 19.616], [9.169, 10.284, 22.819], [1.071, 5.036, 24.824], [3.951, 10.325, 14.234], [8.793, 2.412, 15.312], [1.07, 1.534, 24.83], [6.327, 8.537, 24.828], [6.644, 10.284, 23.011], [5.17, 3.286, 24.401], [4.813, 7.072, 16.163], [5.112, 4.522, 19.544], [6.645, 6.787, 23.016], [5.177, 10.284, 24.401], [1.394, 10.286, 23.014], [3.92, 10.282, 22.82], [10.458, 3.015, 16.285], [9.17, 6.787, 22.816], [9.254, 5.97, 18.573], [2.513, 8.537, 23.303], [2.506, 1.536, 23.304], [2.237, 3.006, 19.091], [10.129, 3.017, 19.145], [1.396, 6.787, 23.009], [2.628, 4.611, 21.178], [10.42, 3.284, 24.403], [0.632, 0.628, 12.756], [7.762, 8.536, 23.304], [1.077, 8.534, 24.826], [7.633, 7.78, 20.669], [2.052, 7.788, 16.028], [4.691, 10.262, 16.946], [8.984, 3.784, 14.068], [8.636, 3.328, 12.022], [0.134, 0.131, 18.994], [7.85, 0.168, 18.584], [9.376, 6.204, 17.423], [7.061, 4.53, 10.347], [3.133, 0.245, 18.945], [2.534, 1.539, 16.821], [0.889, 0.105, 9.635], [7.158, 3.002, 16.283], [0.413, 10.268, 13.504], [3.262, 4.395, 15.655], [0.56, 8.664, 10.853], [7.344, 3.163, 19.033], [2.591, 8.006, 15.026], [5.905, 6.905, 16.741], [5.667, 6.255, 20.822], [0.725, 9.638, 10.247], [1.53, 7.572, 17.04], [5.696, 8.423, 11.046], [2.405, 9.096, 21.135]]}, "structure_after_r2SCAN": {"cell_angstrom": [10.5, 10.5, 30.0], "elements": "Si O Si O O O O O O Si O O Si O O O Si O O O Si O O O Si O O O O O Si O Si Si Si Si Si Si O O O O O Si Si O O O Si O O Si O Si Si O O Si O Si O O O O Si O O O O O Si O O Hf O O O O O O O O Hf Hf O Hf O O Hf O O O O O O O O O Hf Hf Hf Hf Hf Hf Hf O Hf O O O O O Hf Hf Hf Hf O O O Hf O O O Hf O O O Hf O O O O O Hf Hf O O O O Hf O Hf O O C O O Dy O O C O O O O O C C O O O C Dy C O O O", "tags": "00101001100001000111111100000101000011100011011011010110011001000110111021122122111211212121211222121211122111121121221122221122221212211212122111111111111111111111111", "positions_angstrom": [[4.132, 8.754, 5.872], [2.688, 8.373, 5.17], [3.337, 2.902, 11.34], [7.721, 10.191, 6.233], [3.73, 4.034, 16.099], [3.812, 10.216, 6.48], [1.936, 1.716, 5.99], [4.821, 2.861, 10.615], [3.385, 9.762, 11.68], [5.612, 3.394, 6.584], [0.353, 2.418, 8.08], [10.269, 0.332, 6.586], [8.254, 7.881, 8.407], [9.437, 2.67, 10.234], [8.756, 3.938, 7.842], [3.432, 5.638, 8.29], [9.342, 2.672, 8.673], [2.351, 3.764, 7.543], [3.356, 8.121, 9.604], [8.01, 1.334, 13.514], [6.42, 8.084, 12.426], [4.649, 5.348, 10.306], [8.422, 8.623, 18.062], [1.987, 6.024, 10.208], [0.407, 1.832, 6.542], [3.043, 1.366, 8.26], [9.001, 9.326, 8.39], [4.945, 4.82, 6.16], [0.233, 7.231, 5.491], [2.164, 2.791, 10.228], [9.237, 6.753, 5.93], [5.49, 8.067, 13.745], [8.638, 3.799, 6.215], [2.546, 6.866, 8.915], [3.883, 5.871, 6.735], [1.753, 7.31, 6.017], [3.946, 8.369, 11.081], [6.933, 0.12, 13.457], [5.574, 0.589, 12.655], [9.83, 2.774, 5.714], [2.514, 5.866, 5.84], [5.71, 3.415, 8.188], [3.08, 4.344, 12.078], [3.328, 0.834, 17.516], [7.04, 8.724, 6.014], [6.499, 10.291, 14.997], [9.125, 5.276, 11.415], [8.46, 1.379, 8.196], [5.502, 4.067, 9.723], [3.248, 1.759, 12.461], [4.424, 7.41, 6.76], [8.787, 10.188, 17.97], [5.634, 8.903, 5.21], [7.826, 5.977, 10.882], [3.279, 5.674, 11.168], [9.16, 6.843, 7.553], [8.917, 5.226, 5.502], [2.166, 2.706, 8.617], [7.942, 7.175, 9.806], [3.354, 1.25, 6.691], [6.888, 8.104, 7.535], [-0.2, 8.834, 14.514], [7.098, 3.296, 5.918], [4.581, 2.198, 6.18], [8.854, 0.055, 7.346], [6.14, 7.898, 16.83], [7.508, 9.295, 12.686], [1.863, 7.658, 7.637], [3.538, 7.05, 11.986], [7.036, 6.624, 12.148], [3.956, 0.333, 12.759], [8.114, 7.74, 5.267], [8.526, 1.524, 24.711], [8.158, 3.309, 20.483], [4.377, 2.088, 18.129], [5.717, 1.522, 24.761], [8.527, 5.027, 24.708], [5.214, 9.924, 19.967], [0.787, 3.273, 22.949], [3.282, 8.523, 24.712], [2.079, 5.208, 14.951], [7.16, 5.099, 21.087], [8.804, 6.699, 20.69], [9.821, 10.271, 24.337], [4.399, 1.681, 20.792], [0.277, 1.937, 17.577], [3.277, 1.529, 24.707], [9.652, 8.438, 20.882], [7.154, 1.524, 23.238], [9.72, 4.856, 20.836], [3.318, 6.772, 22.752], [4.82, 7.474, 19.103], [8.533, 8.525, 24.711], [5.791, 5.721, 17.069], [9.176, 6.431, 16.276], [3.274, 5.027, 24.712], [5.716, 5.022, 24.762], [3.312, 3.28, 22.752], [4.887, 9.177, 15.278], [4.571, 6.774, 24.338], [6.374, 8.647, 18.818], [1.906, 5.025, 23.236], [5.529, 3.759, 17.514], [-0.037, 10.237, 20.912], [3.298, 3.262, 20.224], [6.037, 3.274, 22.948], [9.824, 6.774, 24.333], [9.816, 1.685, 21.2], [9.215, 0.644, 16.73], [7.144, 1.655, 21.105], [1.866, 1.449, 21.154], [8.563, 3.272, 22.754], [0.478, 3.241, 20.611], [3.301, 10.375, 20.622], [7.154, 5.024, 23.237], [5.962, 1.299, 19.57], [8.566, 10.272, 22.754], [0.468, 5.024, 24.759], [3.632, 10.272, 14.239], [8.382, 2.47, 15.245], [0.467, 1.523, 24.765], [5.723, 8.525, 24.763], [6.04, 10.273, 22.945], [4.566, 3.274, 24.335], [4.284, 7.042, 16.032], [4.561, 4.536, 19.481], [6.042, 6.775, 22.951], [4.574, 10.272, 24.336], [0.79, 10.274, 22.949], [3.317, 10.27, 22.754], [10.079, 3.022, 16.216], [8.567, 6.775, 22.751], [8.643, 5.992, 18.495], [1.909, 8.525, 23.238], [1.903, 1.524, 23.238], [1.701, 2.981, 19.008], [9.598, 2.977, 19.061], [0.793, 6.776, 22.943], [2.05, 4.59, 21.109], [9.817, 3.272, 24.338], [0.51, 0.137, 13.228], [7.159, 8.524, 23.239], [0.474, 8.522, 24.76], [7.022, 7.693, 20.519], [1.507, 7.999, 17.47], [4.385, 10.264, 16.976], [8.538, 3.858, 14.041], [8.428, 3.36, 11.932], [-0.413, 0.083, 18.942], [7.299, 0.186, 18.551], [8.911, 6.276, 17.376], [6.978, 4.543, 10.36], [2.642, 0.172, 18.838], [2.076, 1.452, 16.722], [0.754, 0.149, 9.829], [6.718, 3.026, 16.24], [0.156, 9.729, 13.864], [2.907, 4.646, 15.513], [0.39, 8.572, 10.804], [6.778, 3.136, 18.99], [1.953, 8.647, 16.597], [5.353, 6.856, 16.649], [5.102, 6.274, 20.702], [0.571, 9.612, 10.312], [1.047, 7.35, 18.342], [5.557, 8.48, 11.102], [1.793, 9.095, 21.076]]}, "notes_on_the_results": {"known_limit": "Where our DFT code holds a lanthanide's 4f shell in the core, it uses pslibrary's PAW files with an added f projector. That projector was set by agreement with VASP, so a repeat in VASP isn't wholly independent. "}, "run_times": ["melt and quench of 2 cells with the learned potential PET-MAD, 64 runs (167 atoms): 2,157 to 5,094 s each on 4 vCPUs (AMD EPYC, Intel Xeon).", "r²SCAN relaxation in our DFT code, 122 runs (167 atoms): 182 to 1,385 s each on 16 vCPUs (AMD EPYC, Intel Xeon).", "HSE06 single point in our DFT code, 4 runs (167 atoms): 470 to 719 s each on 16 vCPUs (AMD EPYC).", "r²SCAN relaxation in our DFT code (167 atoms): 643 s on 16 vCPUs (AMD EPYC)."]}